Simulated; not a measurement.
{"title": "PH₂* + H* → PH* + H₂(g), at neighbouring atoms of two dimers in one row (Ge–PH₂ and Ge–H) on otherwise H-covered Si(001)-2×1", "sort": "elimination from an adsorbed fragment", "process": "epitaxy on Si from the vapour, or its doping, pretreatment or contamination", "equation": "PH₂* + H* → PH* + H₂(g)", "surface": "H-covered Si(001)-2×1: rows of dimers, eight to a cell. Each dangling bond bears H, except at the reacting site. The site is neighbouring atoms of two dimers in one row (Ge and Ge), of which the first bears PH₂ and the second H. In the equation, * marks a group on the surface.", "series": [{"series": "elimination from an adsorbed fragment, as the reaction changes (crystal: Si; face: (001)-2×1; cover of the other sites: H; site: neighbouring atoms of two dimers in one row; site's atoms: Ge and Ge)", "what_changes": "the reaction", "here": "PH₂* + H* → PH* + H₂(g), at neighbouring atoms of two dimers in one row (Ge–PH₂ and Ge–H)"}, {"series": "elimination from an adsorbed fragment, as the site's atoms change (reaction: PH₂* + H* → PH* + H₂(g); crystal: Si; face: (001)-2×1; cover of the other sites: H; site: neighbouring atoms of two dimers in one row)", "what_changes": "the site's atoms", "here": "at neighbouring atoms of two dimers in one row (Ge–PH₂ and Ge–H)"}, {"series": "elimination from an adsorbed fragment, as the site changes (reaction: PH₂* + H* → PH* + H₂(g); crystal: Si; face: (001)-2×1; cover of the other sites: H; site's atoms: Ge and Ge)", "what_changes": "the site", "here": "at neighbouring atoms of two dimers in one row (Ge–PH₂ and Ge–H)"}], "method": {"slab": "The slab has 7 atomic layers, and was built at the bulk's r²SCAN+rVV10 lattice constants. Its lowest two layers are held, as is the underside's ending of H. The top's reconstruction and cover were chosen, and weren't tested against others. For this record DFT relaxed all but the 64 held atoms of the slab's 162 (Ge₂Si₁₁₀PH₄₉), in a periodic cell of 15.37 by 15.37 Å at 90° (2.36 nm²) that is 25 Å high.", "dft": "Plane-wave PAW DFT in our DFT code, with a cutoff of 510 eV (around which the plane waves fade out), the single k-point (0.25, 0.25), Gaussian smearing of 0.02 eV and a dipole correction. Each gas is one molecule in a box, at the same cutoff. Structures were converged on r²SCAN+rVV10's own forces, to 0.03 eV/Å unless a doubt says otherwise, by our optimiser, in which a learned potential only chooses the next point. Each energy is then a single point with a search for lower electronic states, magnetic ones included. The values in HSE06-D3(BJ), rev-vdW-DF2 and RPBE are such single points on r²SCAN+rVV10's structures, and not those methods' own minima or saddles. RPBE has no dispersion term, so can put a state that dispersion binds, as it does a large adsorbed molecule, far too high.", "search": "Paths were searched with the potential PET-MAD (PET-MAD-S 1.6, learned from r²SCAN without spin), with D3(BJ) added. From 4 choices of reacting atoms it relaxed 96 poses with the bonds half made, tried to climb from 6 of them to saddles, and drove the bonds from 10 other starts, and found 14 paths, repeats included. The choices were of these sorts: the group's H leaves with the other site's H; the group's H leaves with the other site's H, and its P atom bonds to that site. 4 of the lowest paths were then tried in DFT. The record gives one that runs downhill from the gas if there is one, and otherwise the lowest, preferring those without side reactions. Each saddle has a negative curvature in DFT, and was followed down on both sides. A lower path, or another reaction altogether, may exist.", "clusters": "A value “on a cluster” is the slab's in HSE06-D3(BJ), plus the named method's less HSE06-D3(BJ)'s on H13Ge2PSi3, which is cut from each structure around the reacting atoms, with H on its 9 cut bonds. A gas is its own cluster. Those runs are our DFT code's, all-electron and scalar-relativistic, with the functionals in x2c-TZVPPall with added diffuse functions, and with no counterpoise correction. CCSD(T) is on restricted Hartree–Fock orbitals, with a frozen core and frozen natural orbitals, in x2c-TZVPPall, and MP2 adds the step to x2c-QZVPPall with diffuse functions, without extrapolating. Whatever the cluster leaves out, such as most of a molecule's binding by dispersion, stays the hybrid's. As a test of the cut, the change from r²SCAN+rVV10 to HSE06-D3(BJ) in the reaction energy differs by 0.04 eV between cluster and slab, or 3% of that value.", "zero_point_terms": "They are harmonic, from the vibrations of 10 atoms at and around the reacting bonds, with all the others held. Each is for r²SCAN+rVV10's own states, and needn't suit a method whose value is between others.", "warnings": "The optimiser's points go through the program's interface for dynamics, which can warn of a trajectory's energy whenever the search jumps to an unrelated structure. A real change of electronic state at a given structure shows against its single point, and is then listed as a doubt."}, "known_errors": ["This sort of step hasn't been checked against measurements. Where 17 of our saddles' energies from the gas were set against experiments, mostly for small molecules on silicon and metals, r²SCAN+rVV10 was off by 0.38 eV on average (70% of their mean size), and too low in 16. On the same structures the error was 0.30 eV (55%) in rev-vdW-DF2, 0.28 eV (51%) in RPBE.", "In 94 random steps of this kind, a second search with two to four times the tries found a path more than 0.1 eV lower, or one with no barrier, in 6, where barriers averaged 1.0 eV. Six slower ones hadn't ended, and neither search can find a mechanism that wasn't among its routes.", "On our structures, mostly of non-metals, VASP's single points repeated 133 of r²SCAN+rVV10's barriers to 0.008 eV on average (1% of their mean size), and 159 reaction energies to 0.012 eV (1%). A finer k-mesh moved such values by under 0.01 eV on average (under 1%), and by 0.17 eV at most.", "Energies are electronic ones, extrapolated to no smearing, with no zero-point, thermal or entropy terms and no spin–orbit coupling. They hold for this slab and coverage, and the slab's size wasn't varied for this case."], "doubts": ["Some of these results are doubtful; see the notes after them."], "reacting_bonds": {"site_and_mechanism": "the group's H leaves with the other site's H, and its P atom bonds to that site", "bonds_to_form": ["H161–H159", "P160–Ge15"], "bonds_to_break": ["P160–H161", "Ge15–H159"]}, "outcome": "One saddle was found on the path.", "values": [{"quantity": "barrier", "definition": "The energy of the saddle less that of the surface before the step.", "eV": {"r²SCAN+rVV10": 2.11, "CCSD(T) on a cluster": null, "HSE06-D3(BJ)": 2.17, "rev-vdW-DF2": 1.99, "RPBE": 1.98, "ωB97M-V on a cluster": null}, "agreement": "The slab's 3 methods with dispersion span 0.18 eV, or 9% of r²SCAN+rVV10's value.", "zero_point_term_to_add_eV": {"r²SCAN+rVV10": -0.13}}, {"quantity": "reverse barrier", "definition": "The energy of the saddle less that of the path's end.", "eV": {"r²SCAN+rVV10": 0.76, "CCSD(T) on a cluster": null, "HSE06-D3(BJ)": 0.78, "rev-vdW-DF2": 0.88, "RPBE": 0.84, "ωB97M-V on a cluster": null}, "agreement": "The slab's 3 methods with dispersion span 0.12 eV, or 16% of r²SCAN+rVV10's value.", "zero_point_term_to_add_eV": {"r²SCAN+rVV10": -0.03}}, {"quantity": "reaction energy", "definition": "The energy of the products apart less that of the surface before the step. It's negative where the step releases energy. The surface after was relaxed from this path's end, and may not be in its lowest form.", "eV": {"r²SCAN+rVV10": 1.4, "CCSD(T) on a cluster": 1.46, "HSE06-D3(BJ)": 1.47, "rev-vdW-DF2": 1.16, "RPBE": 1.11, "ωB97M-V on a cluster": 1.54}, "agreement": "The slab's 3 methods with dispersion agree on the sign, and span 0.31 eV, or 22% of r²SCAN+rVV10's value. RPBE, without dispersion, has the same sign as r²SCAN+rVV10.", "zero_point_term_to_add_eV": {"r²SCAN+rVV10": -0.15}}, {"quantity": "reaction energy before anything leaves", "definition": "The energy of the path's end less that of the surface before the step.", "eV": {"r²SCAN+rVV10": 1.35, "CCSD(T) on a cluster": 1.39, "HSE06-D3(BJ)": 1.39, "rev-vdW-DF2": 1.1, "RPBE": 1.13, "ωB97M-V on a cluster": 1.47}, "agreement": "The slab's 3 methods with dispersion agree on the sign, and span 0.29 eV, or 21% of r²SCAN+rVV10's value. RPBE, without dispersion, has the same sign as r²SCAN+rVV10.", "zero_point_term_to_add_eV": {"r²SCAN+rVV10": -0.1}}, {"quantity": "desorption energy of what leaves", "definition": "The energy of the products apart less that of the path's end. It includes the surface's relaxation afterwards, and no barrier to it was searched for.", "eV": {"r²SCAN+rVV10": 0.05, "CCSD(T) on a cluster": 0.06, "HSE06-D3(BJ)": 0.08, "rev-vdW-DF2": 0.06, "RPBE": -0.02, "ωB97M-V on a cluster": 0.07}, "agreement": "The slab's 3 methods with dispersion agree on the sign, and span 0.03 eV.", "zero_point_term_to_add_eV": {"r²SCAN+rVV10": -0.04}}], "rate_constants": {"about": "log₁₀ of rates in s⁻¹ over one saddle at one site, by harmonic transition-state theory. Each takes its method's energies, and r²SCAN+rVV10's quantum vibrations of the atoms that the zero-point terms cover, with those under 50 cm⁻¹ raised to that. The spread is that of the methods with dispersion. It isn't the whole error, since tunnelling, other paths, anharmonic motion and the other atoms' entropy are left out. None is given where a barrier is too low for the theory, or from a molecule that the method binds by under 3kT. They haven't been checked against measurements, and aren't rates of growth or etching.", "tables": [{"of": "From the surface before the step over the saddle.", "rates": [{"celsius": 400, "log10_per_second": {"r²SCAN+rVV10": -0.6, "HSE06-D3(BJ)": -1.0, "rev-vdW-DF2": 0.3, "RPBE": 0.4}, "spread_in_decades": 1.3}, {"celsius": 600, "log10_per_second": {"r²SCAN+rVV10": 3.0, "HSE06-D3(BJ)": 2.7, "rev-vdW-DF2": 3.7, "RPBE": 3.8}, "spread_in_decades": 1.0}, {"celsius": 800, "log10_per_second": {"r²SCAN+rVV10": 5.3, "HSE06-D3(BJ)": 5.0, "rev-vdW-DF2": 5.9, "RPBE": 5.9}, "spread_in_decades": 0.9}, {"celsius": 1000, "log10_per_second": {"r²SCAN+rVV10": 6.9, "HSE06-D3(BJ)": 6.6, "rev-vdW-DF2": 7.4, "RPBE": 7.4}, "spread_in_decades": 0.8}]}]}, "notes": ["Where two minima follow each other on the path, the saddle between them wasn't located. They can differ in conformation or in bonding.", "CCSD(T) on a cluster gave no energy for the saddle. A closed shell or a doublet on the cluster can't stand for the slab's spin.", "ωB97M-V on a cluster gave no energy for the saddle. A closed shell or a doublet on the cluster can't stand for the slab's spin."], "states": {"about": "All of these are r²SCAN+rVV10's, unless a key names another method. An atom's number is its place in the cell, and a bonded neighbour is any atom within about 1.3 times the sum of the covalent radii, which at a saddle can be a mere contact. Energies count from the surface before the step, with any arriving gas far away. An imaginary wavenumber is from DFT's curvature along a direction that the optimiser's model gave, so its size is a lower limit. Stiff vibrations are the harmonic ones above 1300 cm⁻¹, of the atoms around the reacting bonds alone. Bader's charges are left out where their basins were doubtful, and on a slab with covalent bonds between like atoms, where their signs can mislead. Löwdin's are on another scale, and are too positive by the electrons that their orbitals miss, as their mean shows. Atoms' moments are Hirshfeld's. A slab's gap and edges are those of the whole thin slab at its k-points, surface states and underside included, so they aren't the material's own. Those points omit Γ, so they can overstate even the slab's gap, and serve only to compare states. Where a molecule has no bound empty level, its LUMO is a state of its box. The dipole is the whole cell's, and is positive where its positive end is on top.", "in_order": [{"state": "the surface before the step", "is": "a minimum", "energy_eV": 0.0, "lengths_Å": {"H161–H159": 5.1, "P160–Ge15": 4.51, "P160–H161": 1.42, "Ge15–H159": 1.54}, "stiff_vibrations_per_cm": [2060, 2159, 2370, 2381], "bonded_neighbours_Å": {"Ge15": "H159 1.54, Si27 2.39, Si31 2.39, Si16 2.45", "H159": "Ge15 1.54", "P160": "H162 1.42, H161 1.42, Ge11 2.33", "H161": "P160 1.42"}, "loewdin_charges_e": {"Ge15": 0.02, "H159": -0.02, "P160": 0.01, "H161": 0.04, "mean of all atoms": 0.04}, "gap_eV": {"r²SCAN+rVV10": 1.99, "HSE06-D3(BJ)": 2.44}, "band_edges_from_the_vacuum_eV": {"r²SCAN+rVV10": {"highest_filled": -5.36, "lowest_empty": -3.37}, "HSE06-D3(BJ)": {"highest_filled": -5.61, "lowest_empty": -3.17}}, "dipole_e_Å": 0.22}, {"state": "the path's start", "is": "a minimum", "energy_eV": 0.0, "lengths_Å": {"H161–H159": 2.82, "P160–Ge15": 4.64, "P160–H161": 1.42, "Ge15–H159": 1.54}}, {"state": "the saddle", "is": "a saddle", "energy_eV": 2.11, "lengths_Å": {"H161–H159": 0.76, "P160–Ge15": 4.77, "P160–H161": 2.52, "Ge15–H159": 2.65}, "angles_deg": {"P160–H161–H159": 147, "Ge15–H159–H161": 134, "H161–P160–Ge15": 39, "H159–Ge15–P160": 39}, "imaginary_wavenumber_per_cm": 168, "stiff_vibrations_per_cm": [2161, 2338, 4004], "bonded_neighbours_Å": {"Ge15": "Si27 2.38, Si31 2.39, Si16 2.45", "H159": "H161 0.76", "P160": "H162 1.43, Ge11 2.30", "H161": "H159 0.76"}, "loewdin_charges_e": {"Ge15": -0.04, "H159": 0.02, "P160": -0.02, "H161": 0.03, "mean of all atoms": 0.04}, "moments_muB": {"cell": 0.0, "P160": 0.7, "Ge15": -0.48}, "gap_eV": {"r²SCAN+rVV10": 1.03, "HSE06-D3(BJ)": 1.38}, "dipole_e_Å": 0.07}, {"state": "intermediate 1", "is": "a minimum", "energy_eV": 2.06, "lengths_Å": {"H161–H159": 0.74, "P160–Ge15": 4.55, "P160–H161": 3.35, "Ge15–H159": 3.7}}, {"state": "the path's end", "is": "a minimum", "energy_eV": 1.35, "lengths_Å": {"H161–H159": 0.74, "P160–Ge15": 2.46, "P160–H161": 3.39, "Ge15–H159": 3.69}, "stiff_vibrations_per_cm": [2159, 2321, 4393], "bonded_neighbours_Å": {"Ge15": "Si27 2.37, Si16 2.45, Si31 2.47, P160 2.46", "H159": "H161 0.74", "P160": "H162 1.43, Ge15 2.46, Ge11 2.47", "H161": "H159 0.74"}, "loewdin_charges_e": {"Ge15": 0.01, "H159": 0.03, "P160": -0.03, "H161": 0.04, "mean of all atoms": 0.04}, "gap_eV": {"r²SCAN+rVV10": 1.72, "HSE06-D3(BJ)": 2.18}, "dipole_e_Å": 0.11}, {"state": "the surface after the step", "is": "a minimum", "lengths_Å": {"P160–Ge15": 2.47}, "stiff_vibrations_per_cm": [2159, 2321], "bonded_neighbours_Å": {"Ge15": "Si27 2.37, Si16 2.45, Si31 2.47, P160 2.47", "P160": "H162 1.43, Ge15 2.47, Ge11 2.47"}, "loewdin_charges_e": {"Ge15": 0.0, "P160": -0.03, "mean of all atoms": 0.04}, "gap_eV": {"r²SCAN+rVV10": 1.72, "HSE06-D3(BJ)": 2.18}, "band_edges_from_the_vacuum_eV": {"r²SCAN+rVV10": {"highest_filled": -5.24, "lowest_empty": -3.52}, "HSE06-D3(BJ)": {"highest_filled": -5.48, "lowest_empty": -3.31}}, "dipole_e_Å": 0.11}, {"state": "the leaving gas", "is": "a molecule of H₂", "lengths_Å": {"H161–H159": 0.74}, "stiff_vibrations_per_cm": [4432], "bonded_neighbours_Å": {"H159": "H161 0.74", "H161": "H159 0.74"}, "loewdin_charges_e": {"H159": 0.04, "H161": 0.04, "mean of all atoms": 0.04}, "homo_lumo_gap_eV": {"r²SCAN+rVV10": 10.91, "HSE06-D3(BJ)": 11.49}}]}, "structures": {"about": "Positions in Å of the reacting groups and the atoms that hold them, with the vacuum along +z. The slab is periodic in its plane, so two bonded atoms may be printed a cell apart. The minima and saddles are r²SCAN+rVV10's.", "the path's start": "Ge11 8.39 7.68 15.03; Ge15 8.40 11.54 15.02; Si16 10.84 11.53 15.00; Si27 7.79 9.61 13.76; Si31 7.79 13.48 13.76; H159 7.84 11.54 16.46; P160 7.60 7.53 17.22; H161 7.78 8.92 17.49; H162 6.24 7.72 16.83", "the saddle": "Ge11 8.40 7.66 15.05; Ge15 8.41 11.56 14.98; Si16 10.86 11.53 14.99; Si27 7.78 9.61 13.77; Si31 7.78 13.50 13.75; H159 7.38 10.58 17.22; P160 7.58 7.41 17.19; H161 7.31 9.89 17.52; H162 6.23 7.44 16.72", "the path's end": "Ge11 8.40 7.94 15.00; Ge15 8.40 11.28 14.99; Si16 10.84 11.47 14.97; Si27 7.87 9.61 13.41; Si31 7.75 13.40 13.90; H159 6.24 13.18 17.30; P160 7.77 9.62 16.70; H161 6.31 12.53 17.65; H162 6.41 9.62 16.26"}, "notes_on_the_results": {"doubts": ["The total spin changes between the saddle and intermediate 1. The crossing between the spin states wasn't calculated, and may lie higher or slow the step.", "The total spin changes between intermediate 1 and the path's end. The crossing between the spin states wasn't calculated, and may lie higher or slow the step."]}, "run_times": ["relaxations with the learned potential PET-MAD and D3(BJ) (162 atoms): 53 s on 8 vCPUs (AMD EPYC).", "search for the step's paths with the learned potential PET-MAD and D3(BJ) (162 atoms): 4,017 s on 16 vCPUs (AMD EPYC).", "r²SCAN+rVV10 relaxation in our DFT code, with the learned potential PET-MAD choosing the steps, 2 runs (160 to 162 atoms): 46 to 86 s each on 16 vCPUs (AMD EPYC).", "r²SCAN+rVV10 single point in our DFT code, with a search for lower electronic states, 12 runs (160 to 162 atoms): 122 to 418 s each on 16 vCPUs (AMD EPYC, Intel Xeon).", "r²SCAN+rVV10 search for saddles and their ends in our DFT code, with the learned potential PET-MAD choosing the steps, 2 runs (162 atoms): 4,581 to 13,522 s each on 16 vCPUs (AMD EPYC).", "r²SCAN+rVV10 relaxation of a molecule in our DFT code, with the learned potential PET-MAD choosing the steps (2 atoms): 20 s on 8 vCPUs (AMD EPYC).", "r²SCAN+rVV10 single point of a molecule in our DFT code, with a search for lower electronic states (2 atoms): 25 s on 8 vCPUs (AMD EPYC).", "rev-vdW-DF2 single point of a molecule in our DFT code, with a search for lower electronic states (2 atoms): 16 s on 8 vCPUs (Intel Xeon).", "RPBE single point of a molecule in our DFT code, with a search for lower electronic states (2 atoms): 9 s on 8 vCPUs (AMD EPYC).", "HSE06-D3(BJ) single point of a molecule in our DFT code, with a search for lower electronic states (2 atoms): 16 s on 8 vCPUs (AMD EPYC).", "rev-vdW-DF2 single point in our DFT code, with a search for lower electronic states (162 atoms): 103 s on 16 vCPUs (AMD EPYC).", "RPBE single point in our DFT code, with a search for lower electronic states (162 atoms): 81 s on 16 vCPUs (AMD EPYC).", "HSE06-D3(BJ) single point in our DFT code, with a search for lower electronic states (162 atoms): 20 s on one H200.", "rev-vdW-DF2 single points on 3 structures in our DFT code, with a search for lower electronic states (162 atoms): 355 s on 16 vCPUs (AMD EPYC).", "RPBE single points on 3 structures in our DFT code, with a search for lower electronic states (162 atoms): 388 s on 16 vCPUs (AMD EPYC).", "HSE06-D3(BJ) single points on 3 structures in our DFT code, with a search for lower electronic states (162 atoms): 66 s on one H200.", "r²SCAN+rVV10 force constants by finite differences in our DFT code, 4 runs (160 to 162 atoms): 742 to 2,612 s each on 16 vCPUs (AMD EPYC).", "r²SCAN+rVV10 force constants by finite differences in our DFT code (2 atoms): 32 s on 8 vCPUs (Intel Xeon).", "single points of a molecule or a capped cluster in HSE06-D3(BJ), ωB97M-V, r²SCAN+rVV10, in a triple-zeta basis, in our DFT code, 4 runs (2 to 19 atoms): 3 to 16 s each on 8 vCPUs (AMD EPYC).", "CCSD(T) of a molecule or a capped cluster in a triple-zeta basis, with MP2 in a quadruple-zeta one, in our DFT code, 3 runs (17 to 19 atoms): 79 to 99 s each on 16 vCPUs (AMD EPYC).", "CCSD(T) of a molecule or a capped cluster in a triple-zeta basis, with MP2 in a quadruple-zeta one, in our DFT code (2 atoms): 5 s on 8 vCPUs (Intel Xeon)."]}